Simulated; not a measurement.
{"formula": "NpCuAsH", "space_group": "P4/nmm", "property": "magnetic ground state among collinear orders", "method": {"name": "r²SCAN", "program": "dft", "known_error": "On compounds of Ce, Yb and the actinides in our tests, it told rightly whether a magnet has a net moment or is an antiferromagnet in 29 of 41, and gave moments to 30 of 43 that have no magnetic order."}, "notes": ["The moments are spins alone, and a site's is that within a sphere whose radius is about 0.4 of its atom's shortest bond.", "The values with spin–orbit coupling rest on a further run, with no atom moved and the spins started along c. All the others leave it out. A small change in an actinide's spin doesn't show that the coupling matters little.", "A partly filled 5f shell has several states in r²SCAN, and a calculation can end in one that is up to 0.1 eV per atom above the lowest, with another gap and another ranking of the magnetic orders. In our tests, r²SCAN's volumes for metals with moments on uranium, plutonium or americium ran from 6% too small to 15% too large.", "The moments on neptunium are the spins alone, without the orbital moment, which opposes the spin and is usually as large or larger. The real moments on neptunium, and their order, may be quite different, and in many such metals they vanish.", "The fillings of the 5f orbitals in these states weren't compared, so some of the difference between them may not be a coupling of the spins.", "DFT can miss strong correlation in the 5f bands of neptunium, so the real states at the Fermi level may be quite different.", "r²SCAN can give a metal moments that are too large, or that the real one lacks, and can choose the wrong order."], "caution": "Some of these results are doubtful; see the notes after them.", "structure": {"origin_choice": 2, "cell": {"a": 4.022, "c": 7.451}, "sites": [["Np", "2c", 0.25, 0.25, 0.3404], ["Cu", "2a", 0.75, 0.25, 0], ["As", "2c", 0.25, 0.25, 0.8021], ["H", "2b", 0.75, 0.25, 0.5]], "relaxed_in": "r²SCAN", "starting_structure": "a calculated one from the Alexandria database"}, "values": {"magnetic_order": "antiferromagnetic", "kind_of_order_is_decided_in_this_method": true, "net_moment_μB_per_formula_unit": 0.0, "site_moments_μB": {"Np": [3.29, -3.29]}, "with_spin_orbit": {"sizes_of_spin_moments_μB": {"Np": 3.12}}, "without_it_on_the_same_k_points": {"sizes_of_spin_moments_μB": {"Np": 3.29}}, "list_of_orders": [{"order": "the ground state's order (spins opposed in 1/4 of the Np–Np pairs at 3.71 Å, half at 4.00 Å and 3/4 at 5.88 Å)", "energy_meV_per_magnetic_atom": -33}, {"order": "spins opposed in 1/4 of the Np–Np pairs at 3.71 Å, half at 4.00 Å and 1/4 at 5.88 Å", "energy_meV_per_magnetic_atom": -31}, {"order": "spins opposed in half of the Np–Np pairs at 3.71 Å, all at 4.00 Å and half at 5.88 Å", "energy_meV_per_magnetic_atom": -29}, {"order": "parallel spins", "energy_meV_per_magnetic_atom": 0}, {"order": "spins opposed in all of the Np–Np pairs at 3.71 Å, none at 4.00 Å and none at 5.88 Å", "energy_meV_per_magnetic_atom": 180}]}, "ground_state": {"method": "r²SCAN", "program": "dft", "energy_above_hull_meV_per_atom": 0}, "notes_on_the_results": {"notes": ["By their coarse meshes of k-points, the list's energies can be several meV off.", "Spins are opposed in 1/4 of the Np–Np pairs at 3.71 Å and in half at 4.02 Å.", "This is the lowest state found from eight collinear starts. The list's distances and energies, per Np, are from rougher runs with fewer k-points, on the structure relaxed from parallel spins. With the two compared states relaxed and with the full k-points, this state lies 38 meV per Np below parallel spins. The list leaves out further states, from +12.9 up.", "In its magnetic order, a distortion strains the crystal by up to 0.6%, which is averaged out in the structure that is given.", "The ground state's bands, in r²SCAN, touch or overlap only slightly, and that functional can close a real gap.", "Spin–orbit coupling takes the ground state's density of states at the Fermi level from 0.04 to 0.11 per eV per atom."]}}